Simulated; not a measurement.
{"formula": "ErFe6Sn6", "space_group": "Cmcm", "property": "magnetic ground state among collinear orders", "method": {"name": "r²SCAN", "program": "our DFT code", "known_error": "On metals of V to Ni other than oxides and halides in our tests, it told rightly whether a magnet has a net moment or is an antiferromagnet in 82 of 96, made strong magnets' net moments 14% too large on average, and gave moments to 13 of 22 that have no magnetic order. Its competing phases and elements may have used any of our builds. Put on one zero, their energies agreed within 0.13 meV per atom in nine of ten, but about one magnetic run in fifty ended in another state."}, "notes": ["The moments are spins alone, and a site's is that within a sphere whose radius is about 0.4 of its atom's shortest bond.", "A label such as Fe1 counts that element's sites, in the structure's order.", "Er is calculated as trivalent, with its 4f electrons held in the core, so their moment and levels are left out. Its PAW file is pslibrary's, regenerated with an added f projector that was set by agreement with VASP.", "r²SCAN puts the magnetic metals Cr, Fe and Co too low in energy beside many of their compounds, so one that has been made can seem unstable, most of all where that element is among its competing phases. r²SCAN puts grey tin, the reference for Sn, about 0.1 eV per atom too far below white tin, the metal (against the real difference in Mehl et al., arXiv:2010.07168). So a metal's formation energy can be about 0.1 eV too high for each Sn atom, as our fit to measured intermetallics also finds, with a wide scatter. That changes its energy above the hull only where elemental Sn is a competing phase.", "Plain r²SCAN's moments in the antiferromagnetic metals that we tested were about right where the measured ones are large, but 1 to 2 μB too high where those are about 2 μB or less. Plain r²SCAN also gives moments, small or large, to many metals that have no magnetic order.", "It has no run with spin–orbit coupling, since our DFT code can't add it with our PAW files that hold 4f electrons in the core, and we run VASP with it for magnetic cells of at most 48 atoms, where this one has 104."], "caution": "Some of these results are doubtful; see the notes after them.", "values": {"magnetic_order_without_4f_moments": "antiferromagnetic", "kind_of_order_is_decided_in_this_method": true, "net_moment_without_4f_moments_μB_per_formula_unit": 0.0, "site_moments_without_4f_moments_μB": {"Fe1": [2.7, -2.7], "Fe2": [2.72, -2.72], "Fe3": [2.71, -2.71], "Fe4": [2.72, -2.72], "Fe5": [2.71, -2.71], "Sn9": [0.03, -0.03], "Sn10": [0.03, -0.03]}, "list_of_orders": [{"order": "the ground state's order (spins opposed in none of the Fe4–Fe5 pairs at 2.70 Å, none of the Fe1–Fe3 pairs at 2.70 Å, none of the Fe2–Fe4 pairs at 2.70 Å and all of the Fe4–Fe4 pairs at 4.43 Å)", "energy_meV_per_magnetic_atom": -7.8}, {"order": "parallel spins", "energy_meV_per_magnetic_atom": 0}, {"order": "spins opposed in none of the Fe4–Fe5 pairs at 2.70 Å, all of the Fe1–Fe3 pairs at 2.70 Å, none of the Fe2–Fe4 pairs at 2.70 Å and all of the Fe4–Fe4 pairs at 4.43 Å", "energy_meV_per_magnetic_atom": 48}, {"order": "spins opposed in all of the Fe4–Fe5 pairs at 2.70 Å, none of the Fe1–Fe3 pairs at 2.70 Å, all of the Fe2–Fe4 pairs at 2.70 Å and all of the Fe4–Fe4 pairs at 4.43 Å", "energy_meV_per_magnetic_atom": 113}]}, "structure": {"cell": {"a": 8.945, "b": 37.392, "c": 5.409}, "sites": [["Er", "4c", 0, 0.063, 0.25], ["Er", "4c", 0, 0.8103, 0.25], ["Fe", "8d", 0.25, 0.25, 0], ["Fe", "8e", 0.2467, 0, 0], ["Fe", "8g", 0.2472, 0.1876, 0.25], ["Fe", "8g", 0.2463, 0.9373, 0.25], ["Fe", "16h", 0.2467, 0.125, 0.001], ["Sn", "4c", 0, 0.1468, 0.25], ["Sn", "4c", 0, 0.2304, 0.25], ["Sn", "4c", 0, 0.3961, 0.25], ["Sn", "4c", 0, 0.4792, 0.25], ["Sn", "4c", 0, 0.6447, 0.25], ["Sn", "4c", 0, 0.7272, 0.25], ["Sn", "4c", 0, 0.895, 0.25], ["Sn", "4c", 0, 0.9791, 0.25], ["Sn", "8g", 0.1644, 0.3129, 0.25], ["Sn", "8g", 0.1647, 0.5623, 0.25]], "relaxed_in": "r²SCAN", "starting_structure": "a measured one from the Crystallography Open Database"}, "ground_state": {"method": "r²SCAN", "program": "our DFT code", "energy_above_hull_meV_per_atom": 62}, "notes_on_the_results": {"notes": ["By their coarse meshes of k-points, the list's energies can be several meV off.", "Spins are parallel out to 2.71 Å, and opposed in all of the Fe4–Fe4 pairs at 4.41 Å and in all of the Fe2–Fe2 pairs at 4.41 Å. The spins form alternating (100) layers, 4.5 Å apart.", "This is the lowest state found from 26 collinear starts. The list's distances and energies, per Fe, are from rougher runs with fewer k-points, on the structure relaxed from parallel spins. With the two compared states relaxed and with the full k-points, this state lies 5.5 meV per Fe below parallel spins. The list leaves out further states, from +52 up."]}}